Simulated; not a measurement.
{"formula": "K3HgZn2F9", "space_group": "P-3m1", "property": "spin–orbit splittings at the band edges", "method": {"name": "r²SCAN with spin–orbit coupling", "program": "dft", "known_error": "In our tests on 11 semiconductors with no atom heavier than tellurium, r²SCAN's split-off energies were typically 5% under the measured ones (in Carrier and Wei, arXiv:cond-mat/0403409), while its gaps are usually too narrow, and its spin splittings have had only one test against measurement (Sakano et al., arXiv:1205.3005)."}, "notes": ["The bands, and so the gap, were made self-consistent with spin–orbit coupling, with no atom moved.", "The crystal has an inversion, which with time reversal keeps every level twofold, so no band's spins are split.", "The remaining notes are on the crystal's structure and ground state.", "The gap of a halide in r²SCAN is typically 25 to 35% too narrow, by our tests."], "values": {"r²SCAN_gap_without_the_coupling_eV": 2.71, "r²SCAN_gap_with_the_coupling_eV": 2.66, "valence_top_at": "A", "conduction_bottom_at": "Γ", "valence_spin_splitting_meV": 0, "valence_spin_splitting_coefficient_α_eV_Å": 0, "conduction_spin_splitting_meV": 0, "conduction_spin_splitting_coefficient_α_eV_Å": 0}, "structure": {"cell": {"a": 5.889, "c": 7.385}, "sites": [["K", "1a", 0, 0, 0], ["K", "2d", "1/3", "2/3", 0.321], ["Hg", "1b", 0, 0, 0.5], ["Zn", "2d", "1/3", "2/3", 0.8486], ["F", "3e", 0.5, 0, 0], ["F", "6i", 0.1749, 0.8251, 0.6886]], "relaxed_in": "r²SCAN", "starting_structure": "a calculated one from the Alexandria database"}, "ground_state": {"method": "r²SCAN", "program": "dft", "energy_above_hull_meV_per_atom": 21, "magnetic_order": "none"}, "notes_on_the_results": {"notes": ["Without the coupling, neither edge is a threefold level that lies clear of the other bands, so no split-off energy is given."]}, "run_times": {"this_property": ["r²SCAN+SOC single point with band energies (15 atoms, 48 k-points, with a search for the band edges over many further k-points): 11 s on 16 vCPUs (Intel Xeon)."]}}